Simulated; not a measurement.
{"formula": "RbKV2Cl8", "space_group": "R-3", "property": "Bader charges", "method": {"name": "r²SCAN+U+rVV10 (U = 1 eV on V), with Bader's analysis of the density", "program": "our DFT code", "known_error": "In our tests on over 100 crystals, our DFT code's and VASP's mean charges of an element differed by 0.01 e in the median, and by about 0.3 e at most, in perchlorates, where our DFT code's match a calculation with all the electrons."}, "notes": ["A Bader charge is not an oxidation state: in a salt it's usually smaller, and in an alloy it also counts how the atoms share the space.", "Our own script averages the atoms' charges, and gives any maximum of the density on a bond between two like atoms of a non-metal or metalloid to those atoms.", "The remaining notes are on the crystal's structure and ground state.", "In our tests on five chlorides and bromides, the gap in r²SCAN with a U was up to 1.5 eV too narrow.", "r²SCAN+U+rVV10 can choose the wrong magnetic order, or give one to a crystal that really has none."], "caution": "The crystal's structure or ground state is in some doubt; see the notes after the results.", "values": {"mean_charges_e": {"Rb": 0.89, "K": 0.88, "V": 1.73, "Cl": -0.66}, "mean_basin_volumes_Å3": {"Rb": 29.6, "K": 22.1, "V": 11.0, "Cl": 35.0}}, "structure": {"cell": {"a": 6.723, "c": 27.125}, "sites": [["Rb", "3a", 0, 0, 0], ["K", "3b", 0, 0, 0.5], ["V", "6c", 0, 0, 0.2566], ["Cl", "6c", 0, 0, 0.3387], ["Cl", "18f", -0.0075, 0.3851, 0.4362]], "relaxed_in": "r²SCAN+U+rVV10 (U = 1 eV on V)", "starting_structure": "a calculated one from the Alexandria database"}, "ground_state": {"method": "r²SCAN+U+rVV10", "program": "our DFT code", "energy_above_hull_meV_per_atom": 90, "magnetic_order": "ferromagnetic", "kind_of_order_is_decided_in_this_method": false}, "notes_on_the_results": {"notes": ["The remaining notes are on the crystal's structure and ground state.", "The magnetic order is undecided, since the lowest states are too close to rank with confidence.", "The gap depends on the order: in r²SCAN+U+rVV10 and on the same k-points, another state, with opposed spins and no net moment, has a gap that is 0.12 eV wider."]}, "run_times": {"this_property": ["Our DFT code, r²SCAN+U+rVV10 single point with Bader charges (12 atoms, 196 k-points, spin-polarised): 44 s on 16 vCPUs (Intel Xeon)."]}}